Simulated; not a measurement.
{"series": "A molecule breaks one of a surface atom's bonds (the etchant: HX; the proton's relay: none; the surface: Si(100)-(2×1), with one X on each dimer atom; the site: 1; the bond: to *Si (a back bond); the atom's end groups: X₃; the atom's bonds to the solid: 1; the earlier steps: 2 × HX)", "what_changes": "the halogen X", "about": "These values are gathered from the members' own records, and the series may have further members that aren't given here. A pair of members is compared in the methods that have both. The methods disagree on it if two put it in opposite orders, each by more than any stated margin, and it's otherwise too close to tell if one is within that margin. Signs are counted likewise. A percentage is null where the mean size is within the margin. Agreement between methods doesn't show that they're right.", "quantities": [{"quantity": "the adsorption energy, in eV", "methods_and_checks": [{"for": ["Cl"], "about": "Plane-wave PAW DFT on slabs in the DFT code, with no zero-point terms. A learned potential proposed the structures, r²SCAN+rVV10 converged them, and any other method is a single point on those. Where 17 saddles from the same search were set against experiments, mostly for small molecules on silicon and metals, r²SCAN+rVV10's energy from the gas was off by 0.38 eV on average (70% of their mean size), and too low in 16. Against seven measured activation energies of eliminations from silanes, halodisilanes and germanes in the gas, r²SCAN+rVV10 with zero-point terms was off by 0.18 eV on average (8%), and missed our mark on the changes between like reactions (0.28 eV off, or about 100% of their mean size). On those molecules ωB97M-V (7%) and CCSD(T) (5%) met our marks. The highest step of one atom's removal didn't predict the measured activation energies of eight whole etches of Si and SiO₂, and missed our mark. Three of those, all by halogens or their atoms, had a stage for which no path to a stable product was found, and the other five were off by 0.8 eV on average (about 80%). RPBE has no dispersion term, so can put a state that dispersion binds, as it does a large adsorbed molecule, far too high. The methods' agreement is therefore also counted without it."}, {"for": ["Br"], "about": "Plane-wave PAW DFT on slabs in the DFT code, with no zero-point terms. A learned potential proposed the structures, r²SCAN+rVV10 converged them, and any other method is a single point on those. Where 17 saddles from the same search were set against experiments, mostly for small molecules on silicon and metals, r²SCAN+rVV10's energy from the gas was off by 0.38 eV on average (70% of their mean size), and too low in 16. Against seven measured activation energies of eliminations from silanes, halodisilanes and germanes in the gas, r²SCAN+rVV10 with zero-point terms was off by 0.18 eV on average (8%), and missed our mark on the changes between like reactions (0.28 eV off, or about 100% of their mean size). On those molecules ωB97M-V (7%) and CCSD(T) (5%) met our marks. The highest step of one atom's removal didn't predict the measured activation energies of eight whole etches of Si and SiO₂, and missed our mark. Three of those, all by halogens or their atoms, had a stage for which no path to a stable product was found, and the other five were off by 0.8 eV on average (about 80%). RPBE has no dispersion term, so can put a state that dispersion binds, as it does a large adsorbed molecule, far too high. The methods' agreement is therefore also counted without it. A value “on a cluster” is a hybrid's on the slab, corrected to the named method on a cluster that is cut from it, and so isn't independent of that hybrid's."}], "members": [{"member": "Cl", "note": "Its own record lists a doubt. Earlier steps left its group in a pit, and the value includes the relief of any strain there. Its layer is crowded, and the value includes that strain or its relief.", "r²SCAN+rVV10": -0.17, "HSE06-D3(BJ)": -0.17, "rev-vdW-DF2": -0.15, "RPBE": 0.08, "ωB97M-V": -0.17}, {"member": "Br", "note": "Its own record lists a doubt. Earlier steps left its group in a pit, and the value includes the relief of any strain there. Its layer is crowded, and the value includes that strain or its relief.", "r²SCAN+rVV10": -0.19, "HSE06-D3(BJ)": -0.25, "rev-vdW-DF2": -0.19, "RPBE": 0.05, "ωB97M-V on a cluster": -0.22}], "agreement": {"margin": 0.03, "all methods but RPBE and ωB97M-V on a cluster": {"on_each_member's_sign": {"agree": 2, "disagree": 0}, "on_each_pair's_order": {"agree": 0, "disagree": 0, "too_close_to_tell": 1}}, "all methods": {"on_each_member's_sign": {"agree": 0, "disagree": 2}, "on_each_pair's_order": {"agree": 0, "disagree": 0, "too_close_to_tell": 1}}, "HSE06-D3(BJ) against r²SCAN+rVV10": {"on_each_member's_sign": {"agree": 2, "disagree": 0}, "on_each_pair's_order": {"agree": 0, "disagree": 0, "too_close_to_tell": 1}, "mean_difference": -0.03, "mean_absolute_difference_as_percent_of_the_mean_size": 16.7, "mean_absolute_difference_in_changes_between_members_as_percent_of_their_mean_size": null}, "rev-vdW-DF2 against r²SCAN+rVV10": {"on_each_member's_sign": {"agree": 2, "disagree": 0}, "on_each_pair's_order": {"agree": 0, "disagree": 0, "too_close_to_tell": 1}, "mean_difference": 0.01, "mean_absolute_difference_as_percent_of_the_mean_size": 5.6, "mean_absolute_difference_in_changes_between_members_as_percent_of_their_mean_size": null}, "RPBE against r²SCAN+rVV10": {"on_each_member's_sign": {"agree": 0, "disagree": 2}, "on_each_pair's_order": {"agree": 0, "disagree": 0, "too_close_to_tell": 1}, "mean_difference": 0.245, "mean_absolute_difference_as_percent_of_the_mean_size": 136.1, "mean_absolute_difference_in_changes_between_members_as_percent_of_their_mean_size": null}}}, {"quantity": "the reaction energy, in eV", "methods_and_checks": [{"for": ["Cl"], "about": "Plane-wave PAW DFT on slabs in the DFT code, with no zero-point terms. A learned potential proposed the structures, r²SCAN+rVV10 converged them, and any other method is a single point on those. Where 17 saddles from the same search were set against experiments, mostly for small molecules on silicon and metals, r²SCAN+rVV10's energy from the gas was off by 0.38 eV on average (70% of their mean size), and too low in 16. Against seven measured activation energies of eliminations from silanes, halodisilanes and germanes in the gas, r²SCAN+rVV10 with zero-point terms was off by 0.18 eV on average (8%), and missed our mark on the changes between like reactions (0.28 eV off, or about 100% of their mean size). On those molecules ωB97M-V (7%) and CCSD(T) (5%) met our marks. The highest step of one atom's removal didn't predict the measured activation energies of eight whole etches of Si and SiO₂, and missed our mark. Three of those, all by halogens or their atoms, had a stage for which no path to a stable product was found, and the other five were off by 0.8 eV on average (about 80%). RPBE has no dispersion term, so can put a state that dispersion binds, as it does a large adsorbed molecule, far too high. The methods' agreement is therefore also counted without it."}, {"for": ["Br"], "about": "Plane-wave PAW DFT on slabs in the DFT code, with no zero-point terms. A learned potential proposed the structures, r²SCAN+rVV10 converged them, and any other method is a single point on those. Where 17 saddles from the same search were set against experiments, mostly for small molecules on silicon and metals, r²SCAN+rVV10's energy from the gas was off by 0.38 eV on average (70% of their mean size), and too low in 16. Against seven measured activation energies of eliminations from silanes, halodisilanes and germanes in the gas, r²SCAN+rVV10 with zero-point terms was off by 0.18 eV on average (8%), and missed our mark on the changes between like reactions (0.28 eV off, or about 100% of their mean size). On those molecules ωB97M-V (7%) and CCSD(T) (5%) met our marks. The highest step of one atom's removal didn't predict the measured activation energies of eight whole etches of Si and SiO₂, and missed our mark. Three of those, all by halogens or their atoms, had a stage for which no path to a stable product was found, and the other five were off by 0.8 eV on average (about 80%). RPBE has no dispersion term, so can put a state that dispersion binds, as it does a large adsorbed molecule, far too high. The methods' agreement is therefore also counted without it. A value “on a cluster” is a hybrid's on the slab, corrected to the named method on a cluster that is cut from it, and so isn't independent of that hybrid's."}], "members": [{"member": "Cl", "note": "Its own record lists a doubt. Earlier steps left its group in a pit, and the value includes the relief of any strain there. Its layer is crowded, and the value includes that strain or its relief.", "r²SCAN+rVV10": -1.56, "HSE06-D3(BJ)": -1.26, "rev-vdW-DF2": -1.44, "RPBE": -2.84, "ωB97M-V": -1.4}, {"member": "Br", "note": "Its own record lists a doubt. Earlier steps left its group in a pit, and the value includes the relief of any strain there. Its layer is crowded, and the value includes that strain or its relief.", "r²SCAN+rVV10": -2.28, "HSE06-D3(BJ)": -1.74, "rev-vdW-DF2": -2.16, "RPBE": -3.96, "ωB97M-V on a cluster": -1.93}], "agreement": {"margin": 0.03, "all methods but RPBE and ωB97M-V on a cluster": {"on_each_member's_sign": {"agree": 2, "disagree": 0}, "on_each_pair's_order": {"agree": 1, "disagree": 0}}, "all methods": {"on_each_member's_sign": {"agree": 2, "disagree": 0}, "on_each_pair's_order": {"agree": 1, "disagree": 0}}, "HSE06-D3(BJ) against r²SCAN+rVV10": {"on_each_member's_sign": {"agree": 2, "disagree": 0}, "on_each_pair's_order": {"agree": 1, "disagree": 0}, "mean_difference": 0.42, "mean_absolute_difference_as_percent_of_the_mean_size": 21.9, "mean_absolute_difference_in_changes_between_members_as_percent_of_their_mean_size": 33.3}, "rev-vdW-DF2 against r²SCAN+rVV10": {"on_each_member's_sign": {"agree": 2, "disagree": 0}, "on_each_pair's_order": {"agree": 1, "disagree": 0}, "mean_difference": 0.12, "mean_absolute_difference_as_percent_of_the_mean_size": 6.2, "mean_absolute_difference_in_changes_between_members_as_percent_of_their_mean_size": 0.0}, "RPBE against r²SCAN+rVV10": {"on_each_member's_sign": {"agree": 2, "disagree": 0}, "on_each_pair's_order": {"agree": 1, "disagree": 0}, "mean_difference": -1.48, "mean_absolute_difference_as_percent_of_the_mean_size": 77.1, "mean_absolute_difference_in_changes_between_members_as_percent_of_their_mean_size": 55.6}}}]}